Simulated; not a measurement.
{"formula": "MoNiAs2", "space_group": "P6_3/mmc", "property": "Bader charges", "method": {"name": "r²SCAN, with Bader's analysis of the density", "program": "our DFT code", "known_error": "In our tests on over 100 crystals, our DFT code's and VASP's mean charges of an element differed by 0.01 e in the median, and by about 0.3 e at most, in perchlorates, where our DFT code's match a calculation with all the electrons."}, "notes": ["A Bader charge is not an oxidation state: in a salt it's usually smaller, and in an alloy it also counts how the atoms share the space.", "Our own script averages the atoms' charges, and gives any maximum of the density on a bond between two like atoms of a non-metal or metalloid to those atoms.", "Electrons between the atoms, as in an electride, count as an atom's unless the density has a maximum there."], "values": {"mean_charges_e": {"Mo": 0.77, "Ni": 0.13, "As": -0.45}, "mean_basin_volumes_Å3": {"Mo": 15.1, "Ni": 10.8, "As": 17.4}}, "structure": {"cell": {"a": 3.482, "c": 11.556}, "sites": [["Mo", "2b", 0, 0, 0.25], ["Ni", "2a", 0, 0, 0], ["As", "4f", "1/3", "2/3", 0.1128]], "relaxed_in": "r²SCAN", "starting_structure": "a calculated one, made by putting other elements into a structure from the Materials Project or the Crystallography Open Database and relaxing it with the learned potential PET-OMat"}, "ground_state": {"method": "r²SCAN", "program": "our DFT code", "energy_above_hull_meV_per_atom": 0, "magnetic_order": "none"}, "run_times": {"this_property": ["Our DFT code, r²SCAN single point with Bader charges (8 atoms, 980 k-points): 26 s on 4 vCPUs (AMD EPYC)."]}}